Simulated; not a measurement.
{"formula": "In2TeSe2", "space_group": "I4_1md", "property": "point defect", "of": {"defect": "Te on In's site"}, "method": {"name": "r²SCAN+rVV10 supercell at one k-point, searched from several starting structures in PBEsol, corrected for its size, and set against HSE06's band edges", "program": "VASP 6.6.1, with our DFT code for the band edges and the permittivity, and pydefect 0.10.1 for the correction", "known_error": "This sort of defect wasn't checked systematically, but donors' levels deeper than 0.1 eV were 0.4 eV from measured ones on average, and anion vacancies' 0.6 eV; formation energies were 0.5 eV off for Schottky and Frenkel pairs, nearly all in halides, and a like calculation of neutral oxygen vacancies was 0.8 eV off."}, "notes": ["Charges from +3 to −3 were calculated, in a supercell of 50 atoms whose images lie 11.4 Å apart. There, at one mean-value k-point, away from Γ, VASP relaxed 28 defect structures with PBEsol, and then, with r²SCAN+rVV10, the best at each charge that the defect held. A relaxation stops, often at its first step in the second functional, once it is predicted to gain under 4 meV more in the first or 8 meV in the second, and that gain is counted. One that runs out of steps may have up to 50 meV left. The size correction (after Kumagai and Oba) uses a static permittivity of 7.5 to 9.4 by axis.", "Only the nearest neighbours are listed, so longer bonds may be left out.", "The remaining notes are on the crystal's structure and ground state.", "The gap in r²SCAN+rVV10 is typically 20 to 30% too narrow, by our tests.", "With spin–orbit coupling a gap in r²SCAN+rVV10 is usually too narrow, so it needn't be nearer the real one than the gap without."], "caution": "Some of these results are doubtful; see the notes after them.", "structure": {"cell": {"a": 7.698, "c": 11.441}, "sites": [["In", "8b", 0, 0.2301, 0], ["Te", "4a", 0, 0, 0.5944], ["Se", "8b", 0, 0.2458, 0.2265]], "relaxed_in": "r²SCAN+rVV10", "starting_structure": "a calculated one, made by putting other elements into a structure from the Materials Project or the Crystallography Open Database and relaxing it with the learned potential PET-OMat"}, "values": {"stable_charges": null, "transition_levels": null, "formation_energy_with_fermi_level_at_valence_band_top_eV": null, "formation_energy_with_fermi_level_in_mid_gap_eV": null}, "ground_state": {"method": "r²SCAN+rVV10", "program": "our DFT code", "energy_above_hull_meV_per_atom": 9, "magnetic_order": "none"}, "notes_on_the_results": {"notes": ["The band edges are HSE06's, by our DFT code, 2.2 eV apart. Aligned by the mean electrostatic potential, HSE06's valence-band top lies 0.25 eV below r²SCAN+rVV10's, and its conduction-band bottom 0.20 eV above r²SCAN+rVV10's, whose gap is 1.76 eV with the supercell's settings. These values leave out spin–orbit coupling, which narrows the ground state's gap by 0.16 eV. Unless it is said below, a deep level stays put while those edges move, so its depth changes by that edge's shift.", "The defect's levels aren't settled, since at a charge of +3 and −3 the whole cell rearranged. Started from the same rearrangement, the perfect supercell gains nothing that matters in PBEsol, so the rearrangement is the defect's own, and reaches too far for this cell.", "The study goes on without counting those runs of the defect, so none of the numbers below is settled. As the Fermi level rises through the gap, the defect's charge goes from +1 to 0, then −1, then −3. (+1/0) isn't settled: it comes out 0.55 eV above the valence-band top and 1.65 eV below the conduction-band bottom, but would move towards the trapped hole's level by as much as that one is too deep. The crossing (+1/−1) doesn't depend on that, and lies 0.83 eV above the valence-band top. (0/−1) lies 1.10 eV above the valence-band top and 1.10 eV below the conduction-band bottom: its hole traps itself on and around one Se (one with 2 In neighbours). That comes from the closed shell's own orbital, counted from the band edge, which avoids the self-interaction that spreads such a carrier. This level moves with that edge, so HSE06's shift is no part of its depth. (−1/−3) lies 1.88 eV above the valence-band top and 0.32 eV below the conduction-band bottom. It takes more than one electron at once, but there the charge −2 lies 0.03 eV higher, so near that a negative U isn't shown.", "At a charge of +1, it has 3 Se at 2.61 to 2.95 Å and 1 Te at 2.86 Å, where In had 3 Se at 2.59 to 2.65 Å and 1 Te at 2.74 Å, and lies 0.4 Å off the site, and one Te atom has moved 1.1 Å off its site. At a charge of −1, it has 2 Se at 2.64 to 3.14 Å, 1 Te at 2.81 Å and 1 In at 3.17 Å, where In had 3 Se at 2.59 to 2.65 Å and 1 Te at 2.74 Å (of which 1 Se is now 3.88 Å away), and lies 1.2 Å off the site, and one Te atom has moved 0.8 Å away from the defect's site. At a charge of −3, it has 2 In at 2.92 to 3.29 Å, 1 Te at 2.95 Å and 1 Se at 2.97 Å, where In had 3 Se at 2.59 to 2.65 Å and 1 Te at 2.74 Å (of which 2 Se are now 4.07 to 4.21 Å away), and lies 1.5 Å off the site, and one Te atom has moved 1.4 Å away from the defect's site. At a charge of 0 the defect has the trapped hole. 37% of its orbital is on one Se, with 36% on one Te and 6% on another Se nearby. The first Se's 2 bonds to In, of 2.56 Å, lengthen by 0.06 Å. The Se moves 0.33 Å relative to those neighbours. Of the atoms that hold it, one Se and one Te close from 3.88 to 3.21 Å.", "Formation energy, not settled: 1.60 eV with the Fermi level in mid-gap (1.05 eV at the valence-band top and −0.15 eV at the conduction-band bottom), under the conditions of growth that favour the defect most, with chemical potentials, counted from the elements at 0 K, of −0.01 eV for Te and −1.03 eV for In, in equilibrium with solid In₂Te₃ from our own calculations and solid In₂Te₅ from the Materials Project. Under the conditions that favour it least, it costs 0.65 eV more. Where the energy is below zero, the defect would form until it had moved the Fermi level. These energies put the crystal 9 meV per atom above its competing phases of other formulas, which is within the functional's error, so it is taken as level with them, which narrows the chemical potentials' range or fixes them.", "At a charge of 0 the defect can capture an electron from the conduction-band bottom, which frees 1.10 eV. Its luminescence isn't settled, since its levels aren't, so these numbers are only for information. The atoms then move, by 9.7 amu^½ Å in mass-weighted distance, and give 0.57 eV to phonons, so the emission peaks at 0.53 eV. Of that relaxation, 0.10 eV is the correction for the cell's size, mostly for the ions' polarisation beyond it. The motion and its forces are only those within the cell. By the forces that set off that motion, the phonons' mean energy is 14 meV, and so the Huang–Rhys factor is 40. That makes the band 0.21 eV wide at half its height in the cold, and 0.41 eV at 300 K. The two states' parabolas cross 0.12 eV up, which is the classical barrier to capture without light. Any error in HSE06's gap passes into these energies.", "At a charge of +3 and −3 at least one starting structure didn't settle, or rearranged the whole cell, and is left out.", "These further numbers aren't settled. States at a charge of +3 and −3 aren't counted, since the whole cell rearranged. If they are counted, then by r²SCAN+rVV10's own states, at +3, +2, +1, 0, −1, −2 and −3, without the trapped one, (+3/+1) lies 0.06 eV above the valence-band top, and (−1/−3) lies 0.44 eV below the conduction-band bottom."]}, "run_times": {"this_property": ["Our DFT code, r²SCAN single point, 2 runs (10 atoms): 5 s (3×3×3 k-mesh) and 22 s (5×5×5 k-mesh) on 4 vCPUs.", "Our DFT code, r²SCAN single point with band energies (10 atoms, 3×3×3 k-mesh, bands at 42 k-points): 10 s on 16 vCPUs (Intel Xeon).", "Our DFT code, r²SCAN single point with band energies, 2 runs (10 atoms): 6 s (3×3×3 k-mesh, bands at 3 k-points) and 13 s (75 k-points, bands at 4 k-points) on 4 vCPUs.", "Our DFT code, HSE06 single point with band energies (10 atoms, 3×3×3 k-mesh, bands at 1 k-point): 40 s on 16 vCPUs (Intel Xeon).", "Our DFT code, r²SCAN DFPT Γ-point phonons, permittivity and Born charges with their ground state (10 atoms, 75 k-points, further k-points of its own for the field's response): 46 s on 16 vCPUs (AMD EPYC).", "pydefect, finite-size charge corrections, 39 runs: 2 to 4 s each on 4 vCPUs, summing to 98 s.", "Its runs, timed or not, include those on the perfect crystal, and any on an element, but not those behind its hull of competing phases."]}}